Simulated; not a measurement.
{"property": "capture of carriers at a defect's level", "host": "β-Ga₂O₃", "formula": "Ga2O3", "space_group": "C2/m", "defect": "an interstitial O", "symbol": "O_i", "level": "(+1/0)", "series": ["Capture at the levels of O_i in β-Ga₂O₃", "Capture at the (+1/0) level of O_i in β-Ga₂O₃, alone and with a neighbouring defect", "Capture at the (+1/0) level of interstitials in β-Ga₂O₃", "Capture at the (+1/0) level of interstitial O, in several hosts"], "method": "Every value is calculated by DFT, and not measured, in our plane-wave PAW DFT code. Each is under its method's name: the screened hybrid HSE06; DD-r²SCAN, which is r²SCAN with a share of 1/ε∞ = 0.265 of unscreened exact exchange; the middle-range hybrid HISS; or plain r²SCAN, whose gap is too narrow. The cell has 170 sites, on r²SCAN's lattice, with one mean-value k-point and smooth cutoffs centred on 510 eV (HSE06 and HISS) and 540 eV (DD-r²SCAN and r²SCAN). Each charge's start came from a search of many sites, shapes and spins in r²SCAN and HSE06, on an earlier build. HSE06 relaxed those starts. To find two states that a downhill path joins, one charge's structure is then given the other charge and relaxed. Each method relaxed both states at those spins, and followed each along the line through the minima, with closed shells kept unpolarised. Lower electronic states were searched for at both minima's structures, and not at the other points. The points take a looser SCF tolerance than the default, which moved a test's energy by under 0.2 meV. Where the carrier leaves its orbital on the defect, the difference of the two curves is extended as a straight line. Levels have Kumagai and Oba's correction (Phys. Rev. B 89, 195205), and count from that method's own band edges. The ions beyond the cell are added, as a second vibration that a point charge displaces, to the relaxation energies, Huang–Rhys factors, light, barriers and cross-sections. Cross-sections follow Alkauskas, Yan and Van de Walle (Phys. Rev. B 90, 075202), on each method's anharmonic curves. All take HSE06's electron–phonon coupling with the bands within 26 meV of the edge, uncorrected for the cell's charge, and a point charge's Sommerfeld factor at HSE06's harmonic mean mass. That analysis is by our own code. There is no spin–orbit coupling, dispersion term, vibrational entropy or narrowing of the gap by vibrations.", "lab_check": {"result": "This kind missed most of the marks that were set before it was compared with measurements. Only its levels passed. The figures are HSE06's, mostly for Si, Ge and GaN, and no gate oxide or silicon nitride was checked.", "levels": "Passed in HSE06 and DD-r²SCAN, and missed in the other two. 55 of 57 were found, and missed by 0.13 eV on average (10% of the gap), and by up to 0.67. DD-r²SCAN's missed by 0.13, HISS's by 0.18 and r²SCAN's by 0.28. Differences within a host missed by 0.14 eV, which is 90% of their mean size, though those over 0.2 eV had the right sign in 93% of pairs. The only three in oxides (Ga₂O₃ and ZnO) were all about 0.4 eV too shallow (34 to 71% of their depth). HSE06's gaps of GaN and AlN are 8% too narrow, and the other hybrids' 5 to 16% too wide. Oxides' gaps may be further off.", "relaxation_energies": "Missed. 20 were too large by 0.17 eV on average (53% of the measured mean), as an offset and not a factor, and the other hybrids' were larger still. In GaN about 0.07 eV of that comes from how the measured ones are defined. Changes within a host were good to 28%, and those over 0.1 eV had the right sign in 96% of pairs. Ten phonon energies were 37% too low, largely as they leave out the ions beyond the cell.", "light": "Missed. All 16 energies were too low, by 0.45 eV on average (17%; DD-r²SCAN's missed by 12% and HISS's by 11%) and by up to 1.3 in ZnO, though changes over 0.2 eV within a host all had the right sign. Ten widths in GaN were within 11% on average, but their order was unreliable.", "cross_sections": "Missed badly. 30 of 44 got a value. The 16 that release under three times their relaxation energy were off by a median factor of 10, and by up to 10⁵. The other 14 were off by a median factor of about 6,000, and by up to 10¹⁰ or more, nearly all too low, as were all 7 at attractive centres.", "barriers": "Missed. The cross-sections' own had a value for only 11, which missed by 0.02 eV on average, or as much as their size. Of the 16 classical barriers on the curves, 8 were under 0.1 eV, and the rest were 0.12 to 2.3 eV. So a high barrier or a small cross-section here doesn't show that the real capture is slow."}, "known_error": "A random sample, of 69 levels of 25 defects, was repeated in HSE06 in a cell about twice as large, at one k-point. In gaps over 2 eV the levels moved by 0.3% of the gap on average, the relaxation energies by 1.5% of their mean and the barriers by 5% of theirs. In narrower gaps those were 1.3%, 7% and 27%, the last mostly in a few cases. Cross-sections typically moved under twofold, but at worst by over 10⁵ (in Ge). By the later, fuller set of those repeats, about one in nine distances between the minima, and one in seven Huang–Rhys factors, moved by 10% or more. Searching 26 crossings in all coordinates changed their barriers by about 20% of their mean, and lowered 5 by over 0.1 eV. In a small cell, VASP's HSE06 repeated 172 sums of the two relaxation energies to 0.3% of their mean in the wider gaps, and to 0.5% in the narrower. In one more it ended in another electronic state, and was 55% higher. A barrier that rests on an extended curve is rough. Searching 61 defects again, with three times the random moves, found a lower state at 7 of their 183 stable charges (4%).", "definitions": "Q is the mass-weighted distance along the straight line from the higher charge's minimum (x = 0) to the lower's (x = 1). A charge's relaxation energy is its energy at the other's structure above its own minimum. Its phonon energy is from the cell's curvature along Q about that minimum, and its Huang–Rhys factor counts the phonons in its relaxation. A barrier on the curves is the least classical energy at which the two states meet, with the carrier at its band's edge. Tunnelling or a crossing off the line can make a real activation energy far lower, and a repulsive centre's field adds to it. Marcus's is (released − λ)²/4λ, for the mean relaxation energy λ, where the two are within twofold. A capture is inverted if it releases more than the final charge's relaxation energy. Light's energies are vertical ones, between the level and that band's edge. They're given where they lie in the gap and both charges keep the carrier on the defect, and don't show that it glows. A width is at half height, for a Gaussian. It takes one vibration along the line for all those in the cell, and so is narrower than they would give wherever soft and stiff ones both take part. A cross-section is for direct capture by many phonons alone, into one final structure, and is the coefficient over √(3kT/m), with the density-of-states mass. It leaves out capture through excited or hydrogen-like states, other vibrations, Auger capture and light, so a real one can be far larger. The carrier is taken to be in its band, though many oxides trap holes by themselves. A host's atom between the sites, with an empty site beside it, has sometimes just swung aside by about 1 Å, with its bonds whole. A small v is a vacancy.", "notes_with_values_in_HSE06_unless_they_name_another_method": ["In this host HSE06 traps a hole with no defect, about 0.24 eV from its band's edge. So a defect binds one only by as much as its level is deeper than that."], "band_gap_eV": {"HSE06": 4.21, "DD-r²SCAN": 5.54, "HISS": 5.39, "r²SCAN": 3.02}, "level_above_valence_band_eV": {"HSE06": 1.46, "DD-r²SCAN": 2.12, "HISS": 1.99, "r²SCAN": 0.64}, "distance_between_the_minima_u½Å": {"HSE06": 3.29, "DD-r²SCAN": 3.25, "HISS": 3.29, "r²SCAN": 3.06}, "longest_move_of_an_atom_Å": {"HSE06": 0.36, "DD-r²SCAN": 0.35, "HISS": 0.37, "r²SCAN": 0.34}, "part_of_each_relaxation_energy_from_ions_beyond_the_cell_eV": 0.3, "states": [{"charge": 1, "net_spin_μB": 1, "structure_in_HSE06": "One O lies 0.82 Å from a 3-fold site of O, with 1 O at 1.30 Å and 1 Ga at 2.00 Å. Of the host's other atoms, these have drawn apart: Ga–O from 1.94 to 2.86 Å.", "relaxation_is_a_rough_one_from_an_extended_curve_in": "r²SCAN", "relaxation_energy_eV": {"HSE06": 1.46, "DD-r²SCAN": 1.61, "HISS": 1.69, "r²SCAN": 1.21}, "phonon_energy_meV": {"HSE06": 28, "DD-r²SCAN": 30, "HISS": 30, "r²SCAN": 27}, "Huang_Rhys_factor": {"HSE06": 45.0, "DD-r²SCAN": 48.0, "HISS": 50.0, "r²SCAN": 37.0}}, {"charge": 0, "net_spin_μB": 0, "structure_in_HSE06": "One O lies 0.87 Å from a 3-fold site of O, with 1 O at 1.41 Å and 1 Ga at 1.89 Å. Of the host's other atoms, these have drawn apart: Ga–O from 1.94 to 2.71 Å.", "relaxation_energy_eV": {"HSE06": 1.76, "DD-r²SCAN": 1.84, "HISS": 1.89, "r²SCAN": 1.51}, "phonon_energy_meV": {"HSE06": 38, "DD-r²SCAN": 39, "HISS": 39, "r²SCAN": 37}, "Huang_Rhys_factor": {"HSE06": 42.0, "DD-r²SCAN": 43.0, "HISS": 44.0, "r²SCAN": 37.0}}], "electron_capture": {"reaction": "O_i(+1) + e⁻ → O_i(0)", "centre": "attractive", "energy_released_eV": {"HSE06": 2.75, "DD-r²SCAN": 3.43, "HISS": 3.4, "r²SCAN": 2.38}, "Marcus's_barrier_eV": {"HSE06": 0.2, "DD-r²SCAN": 0.42, "HISS": 0.36, "r²SCAN": 0.19}, "emitted_light_eV": {"HSE06": 0.99, "DD-r²SCAN": 1.58, "HISS": 1.51, "r²SCAN": 0.87}, "its_width_at_0_K_eV": {"HSE06": 0.6, "DD-r²SCAN": 0.62, "HISS": 0.62, "r²SCAN": 0.57}, "absorbed_light_that_frees_the_carrier_eV": {"HSE06": 4.21, "DD-r²SCAN": 5.03, "HISS": 5.09}, "doubts_on_the_cross_section": "With the coupling at O_i(+1) instead, HSE06 gives 1.7e-17 cm². An attractive centre often captures much faster through its hydrogen-like states.", "direct_multiphonon_cross_section_at_300_K_cm²": {"HSE06": 1.9e-15, "DD-r²SCAN": 3.8e-18, "HISS": 1e-17, "r²SCAN": 2.9e-15}, "its_range_among_the_hybrids_in_decades": 2.7, "in_HSE06": {"coupling_eV_per_u½Å": 0.036, "coupling_taken_at": "O_i(0)", "Sommerfeld_factor_at_300_K": 7.7, "coefficient_at_300_K_cm³_per_s": 4.2e-08, "cross_section_cm²": {"150 K": 9.1e-16, "450 K": 3.4e-15}, "its_activation_energy_near_300_K_eV": 0.04}}, "hole_capture": {"reaction": "O_i(0) + h⁺ → O_i(+1)", "centre": "neutral", "energy_released_eV": {"HSE06": 1.46, "DD-r²SCAN": 2.12, "HISS": 1.99, "r²SCAN": 0.64}, "barrier_rests_on_an_extended_curve_in": "DD-r²SCAN, HISS and r²SCAN", "barrier_on_the_curves_eV": {"HSE06": 0.0, "DD-r²SCAN": 0.05, "HISS": 0.02, "r²SCAN": 0.08}, "Marcus's_barrier_eV": {"HSE06": 0.0, "DD-r²SCAN": 0.02, "HISS": 0.01, "r²SCAN": 0.09}, "emitted_light_eV": {"DD-r²SCAN": 0.51, "HISS": 0.3}, "absorbed_light_that_frees_the_carrier_eV": {"HSE06": 3.22, "DD-r²SCAN": 3.96, "HISS": 3.88, "r²SCAN": 2.15}, "direct_multiphonon_cross_section_at_300_K_cm²": {"HSE06": 2.9e-15, "DD-r²SCAN": 6.6e-16, "HISS": 1.7e-15, "r²SCAN": 1.5e-16}, "its_range_among_the_hybrids_in_decades": 0.6, "in_HSE06": {"coupling_eV_per_u½Å": 0.0078, "coupling_taken_at": "O_i(+1)", "Sommerfeld_factor_at_300_K": 1.0, "coefficient_at_300_K_cm³_per_s": 1.7e-08, "cross_section_cm²": {"150 K": 4.6e-15, "450 K": 2.1e-15}, "its_activation_energy_near_300_K_eV": -0.02}}, "agreement_between_methods": {"the_level_lies": {"in the gap's lower half": "HSE06, DD-r²SCAN, HISS and r²SCAN"}, "the_lower_barrier_on_the_curves_is": {"the hole's": "HSE06, DD-r²SCAN, HISS and r²SCAN"}, "the_electron's_capture_is": {"inverted": "HSE06, DD-r²SCAN, HISS and r²SCAN"}, "the_hole's_capture_is": {"inverted": "HSE06, DD-r²SCAN and HISS", "not inverted": "r²SCAN"}, "range_of_λ_among_the_hybrids_as_percent_of_its_mean": 11}, "atoms_in_HSE06": {"orbital_that_takes_the_carrier": "By Löwdin's projections at x = 0.5 and one k-point, which can make like atoms differ, it has 45% on O1 (mostly p) and 36% on O2 (mostly p), and 1% on the half of the atoms that is furthest from the defect.", "bonds_and_near_distances_that_change_most_Å_from_+1_to_0": ["Ga2–O2 2.053 → 1.858", "Ga3–O2 2.068 → 1.922", "O1–O2 1.296 → 1.413", "O1–Ga1 2.002 → 1.893", "O5–Ga4 2.071 → 1.974", "Ga1–O6 1.905 → 1.959"], "columns": "atom | place at x = 0, in Å from the defect's middle | move to x = 1, in Å | moments at x = 0 and 1, in μB | Bader charges likewise", "nearest_atoms": ["O1 | 0.00 0.00 0.00 | -0.28 -0.08 -0.21 | 0.49 0.00 | -0.36 -0.69", "O2 | 0.31 -1.25 0.14 | 0.14 -0.01 -0.09 | 0.40 0.00 | -0.45 -0.76", "Ga1 | 0.69 0.98 -1.60 | -0.05 -0.04 0.09 | 0.01 0.00 | 2.05 2.04", "Ga2 | 0.97 -0.80 2.04 | -0.07 0.00 -0.24 | 0.01 0.00 | 1.99 2.00", "O3 | 0.34 2.40 -0.30 | -0.04 0.04 0.02 | 0.01 0.00 | -1.33 -1.34", "O4 | -2.21 0.80 0.99 | -0.08 0.04 0.05 | 0.02 0.00 | -1.32 -1.33", "O5 | -1.25 0.84 -2.13 | -0.05 0.06 -0.08 | 0.01 0.00 | -1.34 -1.34", "Ga3 | 0.71 -2.40 -1.53 | -0.01 0.01 0.05 | 0.00 0.00 | 2.05 2.06", "O6 | 0.82 2.37 -2.90 | 0.00 -0.01 0.04 | 0.00 0.00 | -1.35 -1.35", "Ga4 | -1.10 2.34 -3.54 | 0.00 0.00 0.00 | 0.00 0.00 | 2.05 2.05"]}, "curves_in_HSE06": {"columns": "x | Q in u½Å | the cell's energy in eV above its own minimum, of O_i(+1) | of O_i(0). Brackets mark a point that the curve leaves out, as one charge's electrons are changing their state there or before it, and a dash one that wasn't obtained.", "points": ["-1.59 | -5.22 | 2.631 | (6.173)", "-1.20 | -3.95 | 1.433 | (4.806)", "-0.79 | -2.59 | 0.598 | 3.592", "-0.36 | -1.17 | 0.125 | 2.385", "0.00 | 0.00 | 0.000 | 1.459", "0.25 | 0.82 | 0.067 | 0.884", "0.50 | 1.64 | 0.281 | 0.419", "0.75 | 2.47 | 0.653 | 0.110", "1.00 | 3.29 | 1.163 | 0.000", "1.28 | 4.22 | (1.683) | 0.155", "1.56 | 5.12 | – | 0.606", "1.84 | 6.06 | – | 1.397", "2.15 | 7.07 | – | 2.584"]}, "host_crystal": {"primitive_cell_Å": ["0.0000 3.0398 0.0000", "-1.3888 0.0000 5.6410", "6.1283 -1.5199 0.0022"], "supercell_matrix": [[-2, -2, -1], [-4, 1, 0], [1, -1, -2]], "nearest_image_Å": 12.6, "means_over_directions_in_r²SCAN": {"optical_permittivity": 3.78, "static_permittivity": 11.0, "mean_longitudinal_optical_phonon_meV": 80}, "masses_of_one_band_and_valley_in_HSE06": {"electron": {"density_of_states": 0.27, "harmonic_mean": 0.27}, "hole": {"density_of_states": 3.7, "harmonic_mean": 3.6}}}, "run_times": ["HSE06 relaxation and search for lower electronic states in our DFT code, 3 runs (171 atoms): 20 to 28 s each on one H100.", "HSE06 in our DFT code: both charges' relaxations, the points of both curves, and the searches for lower electronic states (171 atoms): 184 s on one H100.", "HSE06 relaxation of the perfect supercell, and band edges in the primitive cell, in our DFT code (170 atoms): 19 s on one H200.", "HSE06 electron–phonon couplings with the band edges in our DFT code (171 atoms): 174 s on one H100.", "DD-r²SCAN in our DFT code: both charges' relaxations, the points of both curves, and the searches for lower electronic states (171 atoms): 234 s on one H100.", "DD-r²SCAN relaxation of the perfect supercell, and band edges in the primitive cell, in our DFT code (170 atoms): 17 s on one H200.", "HISS in our DFT code: both charges' relaxations, the points of both curves, and the searches for lower electronic states (171 atoms): 247 s on one H100.", "HISS relaxation of the perfect supercell, and band edges in the primitive cell, in our DFT code (170 atoms): 51 s on one H200.", "r²SCAN in our DFT code: both charges' relaxations, the points of both curves, and the searches for lower electronic states (171 atoms): 900 s on 32 vCPUs (AMD EPYC 9755).", "r²SCAN relaxation of the perfect supercell, and band edges in the primitive cell, in our DFT code (170 atoms): 20 s on 32 vCPUs (AMD EPYC)."]}